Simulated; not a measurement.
{"formula": "Mg6NiAg2", "space_group": "P-62m", "property": "electric field gradients and quadrupole couplings", "method": {"name": "r²SCAN", "program": "our DFT code", "known_error": "In our tests on 74 crystals, 83 quadrupole couplings of various elements lay typically 10% from the measured ones, and within 25% four times in five, though small ones can be far off."}, "notes": ["The gradients are for atoms at rest. Vzz is the tensor's principal value of largest size. A coupling is the size of eQVzz/h, for the isotope's tabulated quadrupole moment Q (Stone, IAEA, INDC(NDS)-0833, 2021). A site's number counts its element's sites in the structure's order.", "The gradient at Ni is less sure than the known error says. In our repeats of gradients over 0.3 × 10²¹ V/m² that passed our other checks, our DFT code's and VASP's sizes differed by over a quarter at 17 of 48 sites of Ni and 12 of 44 of Ir, against 4% of all others."], "caution": "Some of these results are doubtful; see the notes after them.", "values": {"sites": {"Mg1": {"Vzz_1e21_V_per_m2": -0.16, "asymmetry": 0.49, "Vzz_axis": "along c (towards a neighbouring Mg)", "isotope": "25Mg", "quadrupole_coupling_size_MHz": 0.769, "highest_NQR_line_MHz": 0.221}, "Mg2": {"Vzz_1e21_V_per_m2": -0.7, "asymmetry": 0.95, "Vzz_axis": "at right angles to c", "isotope": "25Mg", "quadrupole_coupling_size_MHz": 3.37, "highest_NQR_line_MHz": 0.898}, "Ni": {"Vzz_1e21_V_per_m2": 1.16, "asymmetry": 0.0, "isotope": "61Ni", "quadrupole_coupling_size_MHz": 4.56, "highest_NQR_line_MHz": 2.28}, "Ag": {"Vzz_1e21_V_per_m2": 0.59, "asymmetry": 0.0}}}, "structure": {"cell": {"a": 7.78, "c": 3.184}, "sites": [["Mg", "3f", 0.3821, 0, 0], ["Mg", "3g", 0.7395, 0, 0.5], ["Ni", "1a", 0, 0, 0], ["Ag", "2d", "1/3", "2/3", 0.5]], "relaxed_in": "r²SCAN", "starting_structure": "a calculated one from the Alexandria database"}, "ground_state": {"method": "r²SCAN", "program": "our DFT code", "energy_above_hull_meV_per_atom": 35, "magnetic_order": "none"}, "notes_on_the_results": {"notes": ["At Ni and Ag, a coarser mesh of k-points may change the gradient by up to a quarter, or by 0.04 × 10²¹ V/m² where it is small.", "Where the asymmetry is near 1, Vzz's sign and axis say little."]}, "run_times": {"this_property": ["Our DFT code, r²SCAN single point with electric field gradients (9 atoms, 3,146 k-points): 23 s on 16 vCPUs (AMD EPYC).", "Our DFT code, r²SCAN single point with electric field gradients (9 atoms, 1,280 k-points): 46 s on 4 vCPUs (AMD EPYC).", "Together these used 9.2 vCPU-minutes."]}}